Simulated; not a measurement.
{"series": "Ions by the loss of Cl from MoF₃₋ₙClₙ, in the gas", "what_changes": "the number of F ligands that Cl replaces, n", "about": "These values are gathered from the members' own records, and the series may have further members that aren't given here. A pair of members is compared in the methods that have both. The methods disagree on it if two put it in opposite orders, each by more than any stated margin, and it's otherwise too close to tell if one is within that margin. Signs are counted likewise. A percentage is null where the mean size is within the margin. Agreement between methods doesn't show that they're right.", "quantities": [{"quantity": "the threshold at 0 K of dissociative attachment, with the electron on what is lost, in eV", "methods_and_checks": ["A threshold is the least energy that an electron has to bring for the parts at rest, with no barrier or resonance calculated, and a negative one means that the step gives out energy. Single points in PySCF, in a triple-zeta basis with diffuse functions (quadruple zeta for CCSD(T)), on ωB97X-D3(BJ) structures, with a shared spin–orbit shift and, unless the value is vertical, zero-point energy. A member may never have been made. Each ion has the lowest form that any start reached. Other isomers weren't searched for, and may lie lower. Thresholds of attachment aren't checked against measurements."], "members": [{"member": "e⁻ + MoF2Cl → MoF2 + Cl⁻", "ωB97M-V": 0.58, "PBE0-D3(BJ)": 0.63, "r²SCAN-D4": 0.64, "B2GP-PLYP-D3(BJ)": 0.65, "CCSD(T)": 0.59}, {"member": "e⁻ + MoFCl2 → MoFCl + Cl⁻", "ωB97M-V": 0.47, "PBE0-D3(BJ)": 0.53, "r²SCAN-D4": 0.56, "B2GP-PLYP-D3(BJ)": 0.57, "CCSD(T)": 0.5}, {"member": "e⁻ + MoCl3 → MoCl2 + Cl⁻", "ωB97M-V": 0.35, "PBE0-D3(BJ)": 0.43, "r²SCAN-D4": 0.47, "B2GP-PLYP-D3(BJ)": 0.48, "CCSD(T)": 0.41}], "agreement": {"margin": 0.05, "all methods": {"on_each_member's_sign": {"agree": 3, "disagree": 0}, "on_each_pair's_order": {"agree": 3, "disagree": 0}}, "PBE0-D3(BJ) against ωB97M-V": {"on_each_member's_sign": {"agree": 3, "disagree": 0}, "on_each_pair's_order": {"agree": 3, "disagree": 0}, "mean_difference": 0.0633, "mean_absolute_difference_as_percent_of_the_mean_size": 13.6, "mean_absolute_difference_in_changes_between_members_as_percent_of_their_mean_size": 13.0}, "r²SCAN-D4 against ωB97M-V": {"on_each_member's_sign": {"agree": 3, "disagree": 0}, "on_each_pair's_order": {"agree": 3, "disagree": 0}, "mean_difference": 0.09, "mean_absolute_difference_as_percent_of_the_mean_size": 19.3, "mean_absolute_difference_in_changes_between_members_as_percent_of_their_mean_size": 26.1}, "B2GP-PLYP-D3(BJ) against ωB97M-V": {"on_each_member's_sign": {"agree": 3, "disagree": 0}, "on_each_pair's_order": {"agree": 3, "disagree": 0}, "mean_difference": 0.1, "mean_absolute_difference_as_percent_of_the_mean_size": 21.4, "mean_absolute_difference_in_changes_between_members_as_percent_of_their_mean_size": 26.1}, "CCSD(T) against ωB97M-V": {"on_each_member's_sign": {"agree": 3, "disagree": 0}, "on_each_pair's_order": {"agree": 3, "disagree": 0}, "mean_difference": 0.0333, "mean_absolute_difference_as_percent_of_the_mean_size": 7.1, "mean_absolute_difference_in_changes_between_members_as_percent_of_their_mean_size": 21.7}}}, {"quantity": "the threshold at 0 K of dissociative ionisation, in eV", "methods_and_checks": ["A threshold is the least energy that an electron has to bring for the parts at rest, with no barrier or resonance calculated, and a negative one means that the step gives out energy. Single points in PySCF, in a triple-zeta basis with diffuse functions (quadruple zeta for CCSD(T)), on ωB97X-D3(BJ) structures, with a shared spin–orbit shift and, unless the value is vertical, zero-point energy. A member may never have been made. Each ion has the lowest form that any start reached. Other isomers weren't searched for, and may lie lower. The check that follows covers only the members that are marked as within it. On 16 measured thresholds of dissociative ionisation (of halomethanes, three hydrides and three carbonyls), ωB97M-V is off by a mean of 0.25 eV (2.1%), which passes the limit of 3% that was set beforehand, as do its trends."], "members": [{"member": "e⁻ + MoF2Cl → MoF2⁺ + Cl + 2 e⁻", "ωB97M-V": 12.84, "PBE0-D3(BJ)": 12.93, "r²SCAN-D4": 13.1, "B2GP-PLYP-D3(BJ)": 12.91, "CCSD(T)": 12.96}, {"member": "e⁻ + MoFCl2 → MoFCl⁺ + Cl + 2 e⁻", "ωB97M-V": 12.8, "PBE0-D3(BJ)": 12.79, "r²SCAN-D4": 12.77, "B2GP-PLYP-D3(BJ)": 12.75, "CCSD(T)": 12.73}, {"member": "e⁻ + MoCl3 → MoCl2⁺ + Cl + 2 e⁻", "ωB97M-V": 12.62, "PBE0-D3(BJ)": 12.59, "r²SCAN-D4": 12.57, "B2GP-PLYP-D3(BJ)": 12.55, "CCSD(T)": 12.55}], "agreement": {"margin": 0.05, "all methods": {"on_each_member's_sign": {"agree": 3, "disagree": 0}, "on_each_pair's_order": {"agree": 2, "disagree": 0, "too_close_to_tell": 1}}, "PBE0-D3(BJ) against ωB97M-V": {"on_each_member's_sign": {"agree": 3, "disagree": 0}, "on_each_pair's_order": {"agree": 2, "disagree": 0, "too_close_to_tell": 1}, "mean_difference": 0.0167, "mean_absolute_difference_as_percent_of_the_mean_size": 0.3, "mean_absolute_difference_in_changes_between_members_as_percent_of_their_mean_size": 54.5}, "r²SCAN-D4 against ωB97M-V": {"on_each_member's_sign": {"agree": 3, "disagree": 0}, "on_each_pair's_order": {"agree": 2, "disagree": 0, "too_close_to_tell": 1}, "mean_difference": 0.06, "mean_absolute_difference_as_percent_of_the_mean_size": 0.9, "mean_absolute_difference_in_changes_between_members_as_percent_of_their_mean_size": 140.9}, "B2GP-PLYP-D3(BJ) against ωB97M-V": {"on_each_member's_sign": {"agree": 3, "disagree": 0}, "on_each_pair's_order": {"agree": 2, "disagree": 0, "too_close_to_tell": 1}, "mean_difference": -0.0167, "mean_absolute_difference_as_percent_of_the_mean_size": 0.5, "mean_absolute_difference_in_changes_between_members_as_percent_of_their_mean_size": 63.6}, "CCSD(T) against ωB97M-V": {"on_each_member's_sign": {"agree": 3, "disagree": 0}, "on_each_pair's_order": {"agree": 2, "disagree": 0, "too_close_to_tell": 1}, "mean_difference": -0.00667, "mean_absolute_difference_as_percent_of_the_mean_size": 0.7, "mean_absolute_difference_in_changes_between_members_as_percent_of_their_mean_size": 86.4}}}, {"quantity": "the threshold at 0 K of dissociative attachment, with the electron on what remains, in eV", "methods_and_checks": ["A threshold is the least energy that an electron has to bring for the parts at rest, with no barrier or resonance calculated, and a negative one means that the step gives out energy. Single points in PySCF, in a triple-zeta basis with diffuse functions (quadruple zeta for CCSD(T)), on ωB97X-D3(BJ) structures, with a shared spin–orbit shift and, unless the value is vertical, zero-point energy. A member may never have been made. Each ion has the lowest form that any start reached. Other isomers weren't searched for, and may lie lower. Thresholds of attachment aren't checked against measurements."], "members": [{"member": "e⁻ + MoF2Cl → MoF2⁻ + Cl", "note": "The quartet of MoF2⁻ lies too close to its sextet to be sure of its spin.", "ωB97M-V": 2.88, "PBE0-D3(BJ)": 2.76, "r²SCAN-D4": 2.88, "B2GP-PLYP-D3(BJ)": 2.8, "CCSD(T)": 2.69}, {"member": "e⁻ + MoFCl2 → MoFCl⁻ + Cl", "ωB97M-V": 2.21, "PBE0-D3(BJ)": 2.14, "r²SCAN-D4": 2.26, "B2GP-PLYP-D3(BJ)": 2.19, "CCSD(T)": 2.06}, {"member": "e⁻ + MoCl3 → MoCl2⁻ + Cl", "ωB97M-V": 1.58, "PBE0-D3(BJ)": 1.57, "r²SCAN-D4": 1.71, "B2GP-PLYP-D3(BJ)": 1.63, "CCSD(T)": 1.48}], "agreement": {"margin": 0.05, "all methods": {"on_each_member's_sign": {"agree": 3, "disagree": 0}, "on_each_pair's_order": {"agree": 3, "disagree": 0}}, "PBE0-D3(BJ) against ωB97M-V": {"on_each_member's_sign": {"agree": 3, "disagree": 0}, "on_each_pair's_order": {"agree": 3, "disagree": 0}, "mean_difference": -0.0667, "mean_absolute_difference_as_percent_of_the_mean_size": 3.0, "mean_absolute_difference_in_changes_between_members_as_percent_of_their_mean_size": 8.5}, "r²SCAN-D4 against ωB97M-V": {"on_each_member's_sign": {"agree": 3, "disagree": 0}, "on_each_pair's_order": {"agree": 3, "disagree": 0}, "mean_difference": 0.06, "mean_absolute_difference_as_percent_of_the_mean_size": 2.7, "mean_absolute_difference_in_changes_between_members_as_percent_of_their_mean_size": 10.0}, "B2GP-PLYP-D3(BJ) against ωB97M-V": {"on_each_member's_sign": {"agree": 3, "disagree": 0}, "on_each_pair's_order": {"agree": 3, "disagree": 0}, "mean_difference": -0.0167, "mean_absolute_difference_as_percent_of_the_mean_size": 2.2, "mean_absolute_difference_in_changes_between_members_as_percent_of_their_mean_size": 10.0}, "CCSD(T) against ωB97M-V": {"on_each_member's_sign": {"agree": 3, "disagree": 0}, "on_each_pair's_order": {"agree": 3, "disagree": 0}, "mean_difference": -0.147, "mean_absolute_difference_as_percent_of_the_mean_size": 6.6, "mean_absolute_difference_in_changes_between_members_as_percent_of_their_mean_size": 6.9}}}]}